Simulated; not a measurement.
{"formula": "Mg3NiO4", "space_group": "Pm-3m", "property": "vacancy", "of": {"defect": "Ni vacancy", "charge": 0}, "method": {"name": "r²SCAN+U (U = 2.4 eV on Ni) supercell, relaxed in a fixed cell", "program": "dft", "known_error": ""}, "notes": ["It is in an antiferromagnetic supercell of 96 atoms that repeats every 10.3 Å.", "With a U, the energy of elemental Ni has a shift that is fitted to measured formation enthalpies.", "In the compound the chemical potential of Ni is at most its element's, and wherever it is lower, the vacancy costs less by as much.", "Only the neutral defect was calculated, though in a crystal with a gap a charged one may cost less.", "The remaining notes are on the crystal's structure and ground state.", "In our tests on oxides of divalent Mn or Ni, the gap in r²SCAN with a U was mostly too narrow, by up to 1.8 eV.", "r²SCAN+U can choose the wrong magnetic order, or give one to a crystal that really has none."], "values": {"formation_energy_with_its_atom_put_in_its_element_eV": 3.82, "element_as": "Ni's fitted energy", "change_of_net_moment_muB": 0.0}, "structure": {"cell": {"a": 4.201}, "sites": [["Mg", "3c", 0, 0.5, 0.5], ["Ni", "1a", 0, 0, 0], ["O", "1b", 0.5, 0.5, 0.5], ["O", "3d", 0.5, 0, 0]], "relaxed_in": "r²SCAN+U (U = 2.4 eV on Ni)", "starting_structure": "a calculated one from the Materials Project"}, "ground_state": {"method": "r²SCAN+U", "program": "dft", "energy_above_hull_meV_per_atom": 0, "magnetic_order": "antiferromagnetic"}, "notes_on_the_results": {"notes": ["Relaxing moves the nearest atoms: 6 O by 0.11 to 0.26 Å outwards.", "The crystal's gap in r²SCAN+U is 3.90 eV, and the vacancy leaves 3.0 electrons in it, about 0.4 eV above the valence band, and 2.0 empty states in it, about 1.0 eV above the valence band, and 2.0 empty states in it, about 2.6 eV above the valence band, and 2.0 empty states in it, about 3.2 eV above the valence band.", "If Ni's charge in the crystal is +2, as was assumed, its vacancy leaves two holes. A U can hold them on single atoms, so relaxations were started with them on chosen atoms, and with none chosen. In the lowest, they go partly to 2 Ni at 4.2 Å from the empty site. The moment within those atoms' spheres is 1.0 μB, against 1.6 in the crystal. Of the four starts, two ended in that state. The start on 2 Ni at 4.2 Å ended with them on no single atom with a U, 0.07 eV higher. The start on 2 Ni at 5.9 Å ended with them partly on 1 Ni at 4.2 Å, 0.04 eV higher. No start put a lone hole on a single anion. Other placements may be lower.", "A learned potential (PET-OMat) gave DFT its first guess, and found no other low minimum by pushing the atoms around this vacancy. A further starting structure for DFT had a new bond between two of the vacancy's anions. That gave the lowest form, though those anions moved apart again. Also relaxed: the same site from its first guess, 0.03 eV higher (its largest move is O's 0.26 Å and its highest filled level lies about 0.5 eV above the valence band)."]}, "run_times": {"this_property": ["The learned potential PET-OMat, relaxations of a supercell with a vacancy (95 atoms, 1 defect position): 83 s on 16 vCPUs (AMD EPYC).", "r²SCAN+U relaxation in a fixed cell, 8 runs (8 k-points, spin-polarised): from 39 s (95 atoms, 4 steps) to 5.9 min (95 atoms, 13 steps) on 16 vCPUs, summing to 23 min.", "r²SCAN+U single point, 2 runs (16 atoms, spin-polarised): 7 s (48 k-points) and 21 s (162 k-points) on 4 vCPUs (AMD EPYC 9R45).", "r²SCAN+U single point, 2 runs (95 atoms, 3×3×3 k-mesh, spin-polarised): 2.9 min each on 16 vCPUs (AMD EPYC).", "Together these used 8.2 vCPU-hours.", "Its runs, timed or not, include those on the perfect crystal, but not any shared ones behind its element's energy."]}}